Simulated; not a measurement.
{"formula": "Ba3Au8Ga3", "space_group": "C2/m", "property": "orbital make-up of the electronic states", "method": {"name": "r²SCAN, with Löwdin's projections of the states", "program": "our DFT code", "known_error": "In our tests on 61 crystals, our DFT code and VASP agreed within 0.05 eV on a centre and 1 point on a share nine times in ten, but another choice of orbitals often changes a share by 10 to 60% of itself, and typically moves a centre by 0.1 eV, or by 0.3 for an early metal's d and 0.7 for a metal's p."}, "notes": ["Our DFT code projects the states on free atoms' orbitals, made orthogonal by Löwdin's method, and our own script averages over energy, so counts and shares are approximate.", "A shell's centre is the mean energy of the middle 80% of its filled states, over all its element's atoms, and its marks are the means around their 10% and 90% points. Its count includes its share of the bonds, so a formally empty shell has one too.", "Energies are from the Fermi level, and states are counted down to −12 eV, or −17 for Ba 5p, Ga 4s and Ga 4p. A shell may have gaps between its marks, so its centre is a mean and needn't be a level. Weight in a distant band can pull a mark far out, and the centre too.", "Densities of states are of both spins, and are converged to about 5%, except beside narrow peaks and in dips. Those at the Fermi level are averaged over about 0.1 eV, so beside a steep edge they take in its tail.", "The rest of the states lies in shells that aren't named, such as most elements' outer s, or in no orbital, as between the atoms. Most metals' empty p shells aren't projected on, so their neighbours' counts and shares take in part of that weight.", "The empty d shell of Ba is projected on for the shares, and not for the counts.", "The d shell of Ba is wide enough to take in part of the neighbours' states, so its weight at the Fermi level can be too high.", "These states are calculated without spin–orbit coupling, which would split Au 5d and Ba 5p."], "values": {"filled_shells": {"Ba 5p": {"electrons_per_atom": 6.0, "centre_eV": -13.69, "lower_mark_eV": -14.0, "upper_mark_eV": -12.8}, "Au 5d": {"electrons_per_atom": 9.7, "centre_eV": -4.63, "lower_mark_eV": -5.8, "upper_mark_eV": -3.4}, "Ga 4s": {"electrons_per_atom": 1.5, "centre_eV": -6.24, "lower_mark_eV": -8.6, "upper_mark_eV": -1.2}, "Ga 4p": {"electrons_per_atom": 2.5, "centre_eV": -3.22, "lower_mark_eV": -6.8, "upper_mark_eV": -0.3}}, "states_at_the_fermi_level_per_eV_per_atom": 0.49, "mean_states_per_eV_per_atom_in_ranges_from_the_fermi_level": {"−1.5 to 0 eV": 0.31, "−0.3 to 0 eV": 0.41, "0 to 0.3 eV": 0.44, "0 to 1.5 eV": 0.44}, "shares_at_the_fermi_level_percent": {"Ga 4p": 35, "Ba 5d": 27, "Au 5d": 10, "Ga 4s": 5, "the rest": 24}, "states_at_the_fermi_level_per_eV_per_atom_of_its_element": {"Ba 5d": 0.61, "Au 5d": 0.09, "Ga 4s": 0.1, "Ga 4p": 0.8}}, "structure": {"cell": {"a": 17.297, "b": 4.577, "c": 9.616, "beta": 119.75}, "sites": [["Ba", "2a", 0, 0, 0], ["Ba", "4i", 0.2964, 0, 0.3412], ["Au", "4i", 0.1019, 0, 0.3808], ["Au", "4i", 0.1433, 0, 0.8556], ["Au", "4i", 0.3614, 0, 0.7573], ["Au", "4i", 0.4767, 0, 0.2911], ["Ga", "2c", 0, 0, 0.5], ["Ga", "4i", 0.3229, 0, 0.9903]], "relaxed_in": "r²SCAN", "starting_structure": "a calculated one from the Alexandria database"}, "ground_state": {"method": "r²SCAN", "program": "our DFT code", "energy_above_hull_meV_per_atom": 62, "magnetic_order": "none"}, "notes_on_the_results": {"notes": ["Within 1.5 eV of the Fermi level the density of states, per eV and atom and averaged over about 0.1 eV, is highest (0.57) at +1.30 eV. Within 1.5 eV of the Fermi level it is lowest (0.19) at −1.00 eV."]}, "run_times": {"this_property": ["Our DFT code, r²SCAN single point with density of states, 2 runs (14 atoms, 9×9×9 k-mesh, 16×16×16 k-mesh for the density of states): 7.6 min each on 16 vCPUs (Intel Xeon).", "Of these, the runs added for the analysis of the shells (methods run: r²SCAN) used 2.0 vCPU-hours.", "Of these, the runs added for the analysis of the Fermi level (methods run: r²SCAN) used 2.0 vCPU-hours.", "A calculation may also rest on runs that weren't added for it."]}}